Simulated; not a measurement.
{"formula": "LaTiTeO6", "space_group": "P312", "property": "plasma frequency and Fermi velocity", "method": {"name": "r²SCAN", "program": "The DFT code and BoltzTraP2 26.3.1", "known_error": "In our tests on 28 metals, its plasma frequencies missed the measured ones by 13% in the median and were mostly too high, most of all in the magnets Fe and FeSn, at 1.7 and 2.6 times the measured."}, "notes": ["BoltzTraP2 interpolated the bands from 293 irreducible k-points. The sums over the Fermi surface are at 300 K, without spin–orbit coupling. The plasma frequency is Drude's, unscreened. All electrons are taken to have one mean free path λ, which isn't calculated. Correlations that make electrons heavier are left out.", "These are the figures of the magnetic order that is given, and can change much with that order.", "The remaining notes are on the crystal's structure and ground state.", "Without a U, r²SCAN can turn an insulating oxide or halide with moments into a metal.", "r²SCAN can give a metal moments that are too large, or that the real one lacks, and can choose the wrong order."], "caution": "Some of these results are doubtful; see the notes after them.", "structure": {"cell": {"a": 5.293, "c": 5.161}, "sites": [["La", "1a", 0, 0, 0], ["Ti", "1d", "1/3", "2/3", 0.5], ["Te", "1f", "2/3", "1/3", 0.5], ["O", "6l", 0.0039, 0.3735, 0.2879]], "relaxed_in": "r²SCAN", "starting_structure": "a calculated one from the Alexandria database"}, "values": {"plasma_frequency_eV": 0.42, "rms_fermi_velocity_1e5_m_per_s": 0.82, "resistivity_times_mean_free_path_1e-16_ohm_m2": 309, "lowest_plasma_frequency_eV": 0.22, "highest_plasma_frequency_eV": 0.49, "resistivity_times_mean_free_path_along_best_axis_1e-16_ohm_m2": 251, "resistivity_times_mean_free_path_along_worst_axis_1e-16_ohm_m2": 576}, "ground_state": {"method": "r²SCAN", "program": "dft", "energy_above_hull_meV_per_atom": 112, "magnetic_order": "antiferromagnetic"}, "notes_on_the_results": {"notes": ["The plasma frequency is 0.49 eV in the ab plane and 0.22 along c, with a root mean square of 0.42. On their own k-mesh, these sums have 0.14 states per eV and atom at the Fermi level.", "The resistivity times λ is 251 × 10⁻¹⁶ Ω m² in the ab plane and 576 along c, with a harmonic mean of 309.", "In this method it has few carriers, whose number rests on a slight overlap of the bands, so these figures are only rough."]}, "run_times": {"this_property": ["r²SCAN single point with band energies, 5 runs (18 atoms, 500 k-points, spin-polarised): from 26 s (bands at 50 k-points) to 1.7 min (bands at 320 k-points) on 16 vCPUs (AMD EPYC), summing to 5.1 min.", "BoltzTraP2, band interpolation and Boltzmann transport, 3 runs (18 atoms, 4 bands): from 2 s (50 irreducible k-points) to 2 s (293 irreducible k-points) on 4 vCPUs (Intel Xeon), summing to 6 s.", "Together these used 81 vCPU-minutes."]}}